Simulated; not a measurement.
{"formula": "NiIr2Cu", "space_group": "P4mm", "property": "relaxed structure and formation energy", "method": {"name": "r²SCAN", "program": "dft", "known_error": "On magnetic metals in our tests, it missed measured formation enthalpies by 0.08 eV per atom and volumes by 2% on average. Its competing phases and elements may have used any of our builds. Put on one zero, their energies agreed within 0.13 meV per atom in nine of ten, but about one magnetic run in fifty ended in another state."}, "notes": ["A learned potential took the relaxation's first steps, and DFT finished it. No distortion of lower symmetry was looked for, except any that an order of spins or orbitals brings, so the crystal may be unstable against one.", "The values with spin–orbit coupling rest on a further run, with no atom moved and the spins started along c. All the others leave it out.", "The hull is built from a list of measured and predicted phases of these elements, in the same method. Most of those were relaxed by a learned potential and then loosely by DFT, which in a few left the potential's cell as it was.", "In our tests the cohesive energies of 22 transition metals missed by 0.4 eV per atom on average, and a compound carries its elements' errors in proportion.", "The states at the Fermi level are averaged over about 0.1 eV.", "A label such as Ir1 counts that element's sites, in the structure's order.", "The formation energy is relative to ferromagnetic fcc Ni, fcc Ir and fcc Cu.", "Our list of phases has no other structure of this formula, so none was compared."], "caution": "Some of these results are doubtful; see the notes after them.", "structure": {"cell": {"a": 2.7, "c": 6.968}, "sites": [["Ni", "1a", 0, 0, 0], ["Ir", "1a", 0, 0, 0.488], ["Ir", "1b", 0.5, 0.5, 0.7534], ["Cu", "1b", 0.5, 0.5, 0.2271]], "relaxed_in": "r²SCAN", "before_relaxation": {"source": "a calculated one from the Alexandria database", "space_group": "P4mm", "cell": {"a": 2.719, "c": 7.084}, "sites": [["Ni", "1a", 0, 0, 0], ["Ir", "1a", 0, 0, 0.4913], ["Ir", "1b", 0.5, 0.5, 0.7545], ["Cu", "1b", 0.5, 0.5, 0.23]]}}, "values": {"formation_energy_eV_per_atom": 0.063, "energy_above_hull_meV_per_atom": 74, "cohesive_energy_eV_per_atom": 5.64, "band_gap_eV": 0.0, "states_at_fermi_level_per_eV_per_atom": 0.92, "unenhanced_sommerfeld_coefficient_mJ_per_K2_per_mol_of_atoms": 2.16, "density_g_per_cm3": 16.56, "volume_Å3_per_atom": 12.7, "magnetic_order": "ferromagnetic", "kind_of_order_is_decided_in_this_method": false, "net_moment_μB_per_formula_unit": 0.51, "formation_energy_with_spin_orbit_eV_per_atom": 0.057, "band_gap_with_spin_orbit_eV": 0.0, "states_at_fermi_level_with_spin_orbit_per_eV_per_atom": 0.95, "dimensions_of_bonding": 3, "is_polar": true, "nearest_neighbours_Å": {"Ni–Cu": 2.48, "Ni–Ir": 2.57, "Ir–Cu": 2.64}, "neighbours": {"Ni": "4 Cu at 2.48 Å, 4 Ir at 2.57 Å and 4 Ni at 2.70 Å [cuboctahedron]", "Ir1": "4 Cu at 2.64 Å and 8 Ir (4 at 2.66 and 4 at 2.70 Å) [cuboctahedron]", "Ir2": "4 Ni at 2.57 Å and 8 Ir (4 at 2.66 and 4 at 2.70 Å) [cuboctahedron]", "Cu": "4 Ni at 2.48 Å, 4 Ir at 2.64 Å and 4 Cu at 2.70 Å [cuboctahedron]"}, "lowest_mixture_of_other_formulas": [{"formula": "NiIr", "space_group": "I4_1/amd", "share_of_atoms": 0.5, "formation_energy_eV_per_atom": -0.021, "structure_is_from": "Alexandria"}, {"formula": "Cu", "share_of_atoms": 0.25}, {"formula": "Ir", "share_of_atoms": 0.25}], "energy_above_that_mixture_meV_per_atom": 74}, "notes_on_the_results": {"notes": ["The magnetic order is undecided, since the lowest states are too close to rank with confidence. DFT often gives a metal weak moments that the real one lacks, so this one's may not be real."]}, "run_times": {"relaxation_and_ground_state": ["The learned potential PET-OMat, first guess at the structure, which DFT may not use (4 atoms): 10 s on 4 vCPUs (AMD EPYC).", "r²SCAN single point, 7 runs: from 7 s (4 atoms, 600 k-points, light settings) to 36 s (8 atoms, 324 k-points, spin-polarised, light settings) on 4 vCPUs (Intel Xeon), summing to 1.9 min.", "r²SCAN single point, 2 runs (spin-polarised): 34 s (8 atoms, 2,028 k-points) and 62 s (16 atoms, 192 k-points, light settings) on 16 vCPUs (Intel Xeon).", "r²SCAN relaxation, 2 runs (4 atoms, 726 k-points, spin-polarised, 6 steps): 28 to 37 s each on 4 vCPUs (Intel Xeon).", "r²SCAN relaxation, 2 runs (4 atoms, spin-polarised, 5 steps): 45 s (4,056 k-points) and 59 s (4,046 k-points) on 16 vCPUs (Intel Xeon).", "r²SCAN single point, 4 runs (8 atoms, spin-polarised, light settings): from 77 s (300 k-points) to 2.5 min (400 k-points) on 4 vCPUs (Intel Xeon), summing to 8.5 min.", "r²SCAN single point (16 atoms, 192 k-points, spin-polarised, light settings): 1.9 min on 16 vCPUs (Intel Xeon).", "r²SCAN single point with band energies (4 atoms, 4,056 k-points, bands at 355 k-points, spin-polarised): 45 s on 16 vCPUs (Intel Xeon).", "r²SCAN single point with density of states (4 atoms, 3,969 k-points, spin-polarised): 40 s on 16 vCPUs (Intel Xeon).", "r²SCAN+SOC single point with density of states (4 atoms, 3,969 k-points): 33 s on 16 vCPUs (AMD EPYC).", "Together these used 2.7 vCPU-hours."]}}